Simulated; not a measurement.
{"step": "Ru(EtCp)* + H* → Ru* + EtCpH*", "abbreviations": {"EtCpH": "1-ethylcyclopentadiene, C7H10", "EtCp": "ethylcyclopentadienyl, C7H9"}, "face": "RuAl(100)", "about": "Part of a network of reactions for the thermal atomic layer deposition of RuAl on itself. The slab was cut from the crystal at rev-vdW-DF2's lattice (a = 2.993 Å), and is 8.8 Å thick, with its lowest 57% of atoms held and Al outermost. In rev-vdW-DF2 it had the lowest surface energy of 8 endings of 5 low-index faces that aren't polar, each in its smallest cell, at chemical potentials midway between those of the film's equilibria with its two neighbouring solids. In rev-vdW-DF2's tests of this slab with Cl, CO and an adatom, a finer k-mesh than the energies' moved an energy of adsorption by up to 0.02 eV (0.9%), a wider cell (where the site was the same) by 0.02 eV (0.9%), and more held layers by 0.02 eV (1.2%), where the percentages are of those energies' mean size.", "method": "Plane-wave PAW DFT in our DFT code. rev-vdW-DF2 made the structures and vibrations, from starts that learned potentials proposed, and r²SCAN+rVV10, optB88-vdW and RPBE are single points on those structures. optB88-vdW is close kin to rev-vdW-DF2, so their agreement shows little, and RPBE has no dispersion, so it binds large fragments too weakly. A star marks what is adsorbed. Each fragment is alone in its cell on a clean face, where a film that grows is crowded and rough. Energies are electronic, with no zero-point energy unless they say so. The slab is Al48Ru36, with its lowest 48 atoms held, in a cell of 1.07 nm² by 27.5 Å, with a dipole correction. Its k-mesh is 2×2 shifted for structures and 3×3 for energies, which are extrapolated from a Gaussian smearing of 0.2 eV. Each energy had a search for lower electronic states. rev-vdW-DF2's also tested for a magnet, and the other methods have spin only where it found one. Wavenumbers are with the slab held still, so by the reduced mass the stretch of a bond to one of its atoms is too low, by up to about half where that atom is much the lighter. Reactants and products are each at their lowest found, and apart, from runs that aren't among those timed here. Atoms count as bonded within 1.22 times the sum of their covalent radii plus 0.1 Å, and hollows of different stacking aren't told apart.", "search": "The learned potential PET-MAD began 64 scans, and refined the lowest, which it also tried at 24 other places. Another learned potential climbed from 32 copies of the lowest tops. DFT tried 2 of the lowest paths, and a lower one may exist. Moves between sites and conformers are taken to be faster than the step. One calculator jumped between all these structures, which is the likely cause of any warning on its trajectory's energy.", "known_errors": ["Against 15 barriers of small molecules on Ru, Rh, Ir and NiAl, derived from measurements (three are those of functionals that match molecular beams, one of them RPBE), the mean absolute error was 0.41 eV (46% of the mean size) in rev-vdW-DF2, 0.50 (55%) in r²SCAN+rVV10, 0.35 (39%) in optB88-vdW and 0.16 (18%) in RPBE. On average rev-vdW-DF2 put the 7 from the gas 0.56 eV (77%) too low, the 5 splittings on the surface 0.29 eV (31%) too low and the 3 recombinations 0.28 eV (22%) too high. In rev-vdW-DF2, 29 differences between them of over 0.2 eV (0.87 on average) were 58% off, and 86% had the right sign. So rev-vdW-DF2 missed our pass mark (0.2 eV and 25%, with differences under 50% off and 85% right in sign). RPBE met it. Trends between faces are barely tested. No measured case had a halogen, a precursor or a large ligand, or was on Mo or a silicide.", "In all 26 whole reactions that were checked against tabulated enthalpies (of metal halides, carbonyls and RuO₄), all four methods put the way from the gaseous precursor to the film too far uphill, by a mean 1.6 to 1.9 eV a molecule (47% to 57% of the mean size). Their spread doesn't show this error, and how it's shared among the steps is unknown.", "A random 162 steps were searched again on PET-MAD alone, about three times as hard and from another seed. In rev-vdW-DF2 its top was over 0.1 eV lower (about 14% of a typical barrier) in 24, and that much higher in 11. Only 10 of the lower ones were converged saddles that lead to the products, and those were at most 0.5 eV lower.", "As a test of the program alone, VASP made r²SCAN+rVV10 single points on the same structures for 1099 steps of smaller fragments without spin. Its barriers differed from our DFT code's by a mean 0.004 eV (0.6% of their mean size), and by at most 0.03."], "outcome": "The top is a saddle that was converged on DFT's forces, with a negative curvature along its mode. DFT relaxations from its two sides gave the structures before and after it. Those could stop at 0.05 eV/Å, so either may be a shelf and no true minimum. It's the highest point of a path of several stages, not all of which DFT followed.", "top_above_the_reactants_eV": {"r²SCAN+rVV10": 2.81, "optB88-vdW": 2.59, "RPBE": 2.72}, "reaction_energy_eV": {"rev-vdW-DF2": 1.58, "r²SCAN+rVV10": 1.83, "optB88-vdW": 1.49, "RPBE": 1.66, "range": "0.34 eV, 21% of their mean size (0.34 eV without RPBE)", "signs": "agree"}, "rates": {"about": "By transition-state theory, at kT/h over the highest in free energy of the top and the two sides, with no tunnelling, diffusion or count of equivalent paths. Where two fragments meet, a constant is per site, and is to be multiplied by both coverages. The adsorbate's atoms vibrate harmonically on a rigid slab, with imaginary modes and those under 50 cm⁻¹ raised to that, which understates the entropy of what is loosely bound.", "°C": [200, 300, 400], "forward": {"rev-vdW-DF2_zero_point_change_to_the_top_eV": -0.14, "rev-vdW-DF2_prefactor_over_the_top_at_300_°C_per_s": "9.6e+12", "log10_rate_constant_per_s": {"rev-vdW-DF2": [-13.5, -8.8, -5.5], "r²SCAN+rVV10": [-15.5, -10.5, -6.9], "optB88-vdW": [-13.2, -8.5, -5.3], "RPBE": [-14.6, -9.8, -6.3], "range": [2.3, 2.0, 1.6], "range_without_RPBE": [2.3, 2.0, 1.6]}}, "backward": {"rev-vdW-DF2_zero_point_change_to_the_top_eV": -0.2, "rev-vdW-DF2_prefactor_over_the_top_at_300_°C_per_s": "5.0e+13", "log10_rate_constant_per_s": {"rev-vdW-DF2": [4.7, 6.3, 7.5], "r²SCAN+rVV10": [5.3, 6.8, 8.0], "optB88-vdW": [4.0, 5.8, 7.0], "RPBE": [4.3, 6.0, 7.3], "range": [1.3, 1.0, 1.0], "range_without_RPBE": [1.3, 1.0, 1.0]}}}, "in_rev-vdW-DF2": {"apart": {"Ru(EtCp)*": "Ru to 4 Al and 1 Ru", "H*": "H to 1 Al", "Ru*": "Ru to 4 Al and 1 Ru", "EtCpH*": "C to 1 Al (×3)"}, "along_the_path": {"before": {"eV_against_the_top_on_the_structures_mesh": -1.46, "parting_Ru1–C9_Å": 2.16, "forming_C16–H18_Å": 4.01, "bonded": "Ru to 4 Al and 1 Ru; C to 1 Al; H to 1 Al"}, "top": {"eV_against_the_top_on_the_structures_mesh": 0.0, "parting_Ru1–C9_Å": 3.09, "forming_C16–H18_Å": 1.65, "bonded": "Ru to 4 Al and 1 Ru; C to 1 Al; H to 1 Al"}, "after": {"eV_against_the_top_on_the_structures_mesh": -1.11, "parting_Ru1–C9_Å": 2.19, "forming_C16–H18_Å": 1.1, "bonded": "Ru to 4 Al and 1 Ru; C to 1 Al"}}, "at_the_top": {"bonds_to_the_slab_Å": {"Ru1–Al(s)": [2.41, 2.46, 2.53, 2.64], "Ru1–Ru(s)": [3.01], "C14–Al(s)": [2.24], "H18–Al(s)": [1.76]}, "own_bonds_Å": {"C2–C6": 1.53, "C6–C9": 1.49, "Ru1–C10": 2.19, "C9–C10": 1.43, "Ru1–C12": 2.39, "C10–C12": 1.43, "C12–C14": 1.51, "C9–C16": 1.43, "C14–C16": 1.48}, "bader_charge_e": -2.78, "bader_charges_e": {"Ru1": -1.55, "C2": 0.03, "C6": 0.05, "C9": -0.02, "C10": -0.15, "C12": -0.13, "C14": -0.49, "C16": -0.05}, "work_function_eV": {"clean": 3.36, "with_it": 3.56}, "d_band_centre_of_the_bonded_atoms_when_clean_eV": -1.24, "largest_move_of_a_slab_atom_Å": 0.33, "wavenumbers_cm-1": "889i 24 48 77 90 116 142 163 181 215 223 244 302 340 431 496 535 602 647 672 743 751 764 829 867 882 917 961 973 1014 1041 1052 1126 1169 1204 1235 1240 1287 1319 1357 1367 1404 1436 1443 1451 2837 2894 2908 2919 2967 2986 3011 3052 3067", "structure_Å": "Ru1 0.00 0.00 1.56; C2 -0.38 -2.67 4.42; H3 -0.08 -1.98 5.23; H4 0.29 -2.49 3.56; H5 -0.21 -3.69 4.78; C6 -1.83 -2.46 4.02; H7 -2.11 -3.20 3.24; H8 -2.50 -2.68 4.87; C9 -2.16 -1.11 3.46; C10 -1.28 0.00 3.34; H11 -0.36 0.15 3.93; C12 -1.91 1.02 2.56; H13 -1.66 2.08 2.63; C14 -3.33 0.59 2.27; H15 -4.07 1.26 2.75; C16 -3.39 -0.79 2.83; H17 -4.34 -1.23 3.14; H18 -3.38 -1.97 1.69; Ru(s) 0.27 -0.01 -1.44; Al(s) 2.20 0.39 0.16; Al(s) -1.77 -0.42 -0.03; Al(s) 0.60 -1.99 0.11; Al(s) -0.17 1.96 0.08; Al(s) -4.16 1.09 0.26; Al(s) -3.45 -2.83 0.15"}}, "run_times": ["a search for a fragment's poses with the learned potential PET-MAD (101 atoms): 737 s on 16 vCPUs (AMD EPYC).", "a search for a step's saddles with the learned potential PET-MAD (102 atoms): 6,476 s on 16 vCPUs (AMD EPYC).", "rev-vdW-DF2 search for a saddle and its ends in our DFT code, with the learned potential PET-MAD choosing the steps (102 atoms): 1,355 s on 16 vCPUs (AMD EPYC).", "rev-vdW-DF2 relaxation of a slab in our DFT code (84 atoms): 28 s on 16 vCPUs (AMD EPYC).", "rev-vdW-DF2 single point on a slab in our DFT code, with a search for lower electronic states, 3 runs (84 to 102 atoms): 16 to 334 s each on 16 vCPUs (AMD EPYC).", "r²SCAN+rVV10 single point on a slab in our DFT code, with a search for lower electronic states, 2 runs (84 to 102 atoms): 105 to 117 s each on 16 vCPUs (AMD EPYC).", "optB88-vdW single point on a slab in our DFT code, with a search for lower electronic states, 2 runs (84 to 102 atoms): 30 to 59 s each on 16 vCPUs (AMD EPYC).", "RPBE single point on a slab in our DFT code, with a search for lower electronic states, 2 runs (84 to 102 atoms): 25 to 29 s each on 16 vCPUs (AMD EPYC).", "searches for saddles and their ends with a learned potential, and not DFT (102 atoms): 33 s on one shared H100.", "rev-vdW-DF2 force constants of an adsorbate by finite differences in our DFT code, 3 runs (102 atoms): 417 to 695 s each on 16 vCPUs (AMD EPYC)."]}